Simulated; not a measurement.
{"formula": "K2ZnMnF6", "space_group": "Fm-3m", "property": "refractive index and optical absorption", "method": {"name": "r²SCAN+U by independent particles, moved to HSE06's gap, without excitons, local fields, phonons or spin–orbit coupling", "program": "dft", "known_error": "We have no test on magnets, and in our tests on 54 other crystals with direct gaps over 1.2 eV, it missed the refractive index measured below the gap by 3% on average."}, "notes": ["In a magnet one shift for all transitions is crude, and those within an ion's own shell, which colour many such crystals, are missing. Its magnetic order, with its orbitals, has less symmetry than the given structure, and so adds to any difference between polarisations. Domains, or warmth, would average that part out.", "The onsets share the error of HSE06's gap. We have no test on such salts of divalent manganese, and in our tests on ten ionic halides without moments, to which it gave 4 to 6 eV, HSE06 was 1.1 to 2.6 eV narrower than the measured band gap.", "The remaining notes are on the crystal's structure and ground state.", "In our tests on five chlorides and bromides, the gap in r²SCAN with a U was up to 1.5 eV too narrow. We have tested no fluoride, whose gap may be several eV too narrow.", "r²SCAN+U can choose the wrong magnetic order, or give one to a crystal that really has none."], "values": {"refractive_index_at_long_wavelengths": 1.48, "electronic_permittivity": 2.18, "refractive_index_at_589_nm": 1.49, "abbe_number": 79, "onset_of_direct_absorption_at_1_per_μm_eV": 5.99, "onset_above_band_gap_eV": 1.38, "onset_of_direct_absorption_at_10_per_μm_eV": 7.11, "direct_absorption_at_589_nm_per_μm": 0, "efficiency_of_an_ideal_solar_cell_0.5_μm_thick_by_direct_absorption_percent": 0.0}, "structure": {"cell": {"a": 8.237}, "sites": [["K", "8c", 0.25, 0.25, 0.25], ["Zn", "4a", 0, 0, 0], ["Mn", "4b", 0.5, 0.5, 0.5], ["F", "24e", 0.2454, 0, 0]], "relaxed_in": "r²SCAN+U (U = 1.7 eV on Mn)", "starting_structure": "a calculated one from the Alexandria database"}, "ground_state": {"method": "r²SCAN+U", "program": "dft", "energy_above_hull_meV_per_atom": 1, "magnetic_order": "antiferromagnetic"}, "notes_on_the_results": {"notes": ["Every transition is moved up by 1.14 eV, which makes the least direct gap 4.61 eV, as in HSE06. That is also its band gap.", "The transition across r²SCAN+U's least direct gap is forbidden or nearly so: its Kane energy 2|p|²/m is under 0.01 eV. No transition at that point up to 3.0 eV higher has a mean Kane energy of 1 eV.", "Direct absorption that is under 1 per μm, but can still matter in a thick piece, begins at the least direct gap of 4.61 eV.", "Some polarisation reaches 1 per μm at 5.91 eV, and at 6.25 eV all of them do, a spread of 0.34 eV.", "Up to 12 eV, the mean ε₂, smoothed by 0.1 eV, has peaks of 0.47 at 7.2 eV, 0.85 at 9.2 eV and 2.6 at 10.3 eV."]}, "run_times": {"this_property": ["HSE06 single point (20 atoms, 32 k-points, spin-polarised): 17 s on 16 vCPUs (AMD EPYC).", "r²SCAN+U single point with independent-particle optics (20 atoms, 216 k-points, 158 bands, k·p interpolation between the k-points, spin-polarised): 35 s on 16 vCPUs (Intel Xeon).", "r²SCAN+U single point with independent-particle optics (20 atoms, 216 k-points, 1 k-point for the optics, 42 empty bands, spin-polarised): 15 s on 16 vCPUs (AMD EPYC).", "Together these used 18 vCPU-minutes."]}}